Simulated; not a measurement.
{"formula": "ScIrCuAl", "space_group": "F-43m", "property": "Bader charges", "method": {"name": "r²SCAN, with Bader's analysis of the density", "program": "our DFT code", "known_error": "In our tests on over 100 crystals, our DFT code's and VASP's mean charges of an element differed by 0.01 e in the median, and by about 0.3 e at most, in perchlorates, where our DFT code's match a calculation with all the electrons."}, "notes": ["A Bader charge is not an oxidation state: in a salt it's usually smaller, and in an alloy it also counts how the atoms share the space.", "Our own script averages the atoms' charges, and gives any maximum of the density on a bond between two like atoms of a non-metal or metalloid to those atoms.", "Electrons between the atoms, as in an electride, count as an atom's unless the density has a maximum there.", "The values leave out spin–orbit coupling."], "values": {"mean_charges_e": {"Sc": 1.57, "Ir": -2.68, "Cu": -0.56, "Al": 1.67}, "mean_basin_volumes_Å3": {"Sc": 9.5, "Ir": 27.6, "Cu": 15.2, "Al": 7.5}}, "structure": {"cell": {"a": 6.204}, "sites": [["Sc", "4a", 0, 0, 0], ["Ir", "4c", 0.25, 0.25, 0.25], ["Cu", "4d", 0.75, 0.75, 0.75], ["Al", "4b", 0.5, 0.5, 0.5]], "relaxed_in": "r²SCAN", "starting_structure": "a calculated one from the Open Quantum Materials Database"}, "ground_state": {"method": "r²SCAN", "program": "our DFT code", "energy_above_hull_meV_per_atom": 70, "magnetic_order": "none"}, "run_times": {"this_property": ["Our DFT code, r²SCAN single point with Bader charges (4 atoms, 15×15×15 k-mesh): 16 s on 4 vCPUs (Intel Xeon)."]}}